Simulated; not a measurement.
{"formula": "LaAg", "space_group": "Pm-3m", "property": "surface energy and work function", "of": {"face": "(1 1 0)", "termination": "LaAg, with LaAg at 2.70 Å beneath it as cut"}, "method": {"name": "r²SCAN on a slab", "program": "dft", "known_error": "In our r²SCAN tests, work functions were 0.2 eV too low on average and up to 0.7 (37 faces of 16 crystals), and five elements' mean surface energies within 21% of measurement; compounds' are untested."}, "notes": ["The surface stress is rough: in our test on one face of a metal, it went from 0.8 to 1.9 N/m with the mesh and the thickness.", "The cut breaks 19.4 La–Ag (3.31 Å) and 9.7 La–La (3.82 Å) bonds per nm², for the two new faces together.", "The slab is bare and stoichiometric. A learned potential (PET-OMat) chose its cut and starting positions, from which r²SCAN relaxed it. A reconstruction may have been missed, and no other thickness was tried.", "The remaining notes are on the crystal's structure and ground state.", "A real form can lie above another if it is made at high pressure or temperature. DFT can also misrank two forms, as r²SCAN puts rutile above anatase, and hcp Co above bcc."], "caution": "The crystal's structure or ground state is in some doubt; see the notes after the results.", "structure": {"cell": {"a": 3.816}, "sites": [["La", "1a", 0, 0, 0], ["Ag", "1b", 0.5, 0.5, 0.5]], "relaxed_in": "r²SCAN", "starting_structure": "a calculated one from the Materials Project", "slab": {"atoms": 12, "thickness_A": 16.2, "surface_cell": {"a": 3.82, "b": 5.4, "gamma": 90.0}}}, "values": {"surface_energy_J_per_m2": 0.81, "work_function_eV": 2.84, "tensile_surface_stress_averaged_over_directions_N_per_m": 1.5, "outer_atoms_move_out_from_slab_middle_A": {"Ag": -0.34, "La": 0.08}}, "ground_state": {"method": "r²SCAN", "program": "dft", "energy_above_hull_meV_per_atom": 8, "magnetic_order": "none"}, "notes_on_the_results": {"notes": ["The remaining notes are on the crystal's structure and ground state.", "The crystal lies 8 meV per atom above another structure of this formula, one built by analogy with a form of LaAu, in space group Pnma."]}, "run_times": {"this_property": ["The learned potential PET-OMat, first guess at the structure, which DFT may not use (2 atoms): 9 s on 4 vCPUs (AMD EPYC).", "The learned potential PET-OMat, screening and relaxations of candidate slabs, 3 runs (at most 112 atoms): from 15 s (1 face) to 85 s (8 faces) on 16 vCPUs, summing to 2.0 min.", "r²SCAN relaxation in a fixed cell, 4 runs (cell with vacuum): from 11 s (12 atoms, 70 k-points, 3 steps) to 51 s (16 atoms, 50 k-points, 4 steps) on 16 vCPUs (AMD EPYC), summing to 2.2 min.", "r²SCAN relaxation in a fixed cell (8 atoms, 100 k-points, cell with vacuum, 4 steps): 29 s on 4 vCPUs (AMD EPYC).", "r²SCAN single point, 7 runs: from 6 s (2 atoms, 3,825 k-points) to 74 s (4 atoms, 1,980 k-points) on 4 vCPUs, summing to 3.5 min.", "r²SCAN single point, 3 runs (cell with vacuum): from 27 s (14 atoms, 121 k-points) to 73 s (28 atoms, 66 k-points) on 16 vCPUs (AMD EPYC), summing to 2.3 min.", "Together these used 2.0 vCPU-hours.", "These runs were for 5 cuts of its faces together."]}}